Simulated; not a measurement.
{"material": "amorphous Y₀.₆Ti₀.₄O₁.₇ on GaN", "family": "amorphous insulators on GaN and silicon carbide", "design": {"channel": "GaN", "host": "Y", "guest": "Ti", "share": 0.4, "nitrogen": 0}, "what": "one periodic stack of amorphous Y₀.₆Ti₀.₄O₁.₇ and GaN(0001), with two interfaces", "formula": "Ga120Ti16Y24H18N120O77", "method": "Quenched from the melt with the learned potential PET-MAD, and partly relaxed in r²SCAN with the channel's inner planes held. The barriers use this stack's line-up, HSE06 edges for the channel, and dielectric-dependent PBE0 edges for the vibrating glass. The channel is two mirrored halves, whose backs are capped with hydrogen and face each other across a gap.", "check_against_measurements": {"summary": "Barriers for holes were compared with 18 photoemission values from three groups, mostly of simple oxides on GaN. A change of insulator within one group's values was 0.63 eV off, against 1.03 eV for predicting no change, but among the metal oxides alone it was hardly better than predicting no change. Barriers for electrons failed the same check (1.6 eV off, no better than no change), and oxynitrides, the interface's own dipole and the other properties are unchecked.", "properties": {"barrier for holes": {"bar": "missed, with an error in a change of 0.63 eV, where 0.5 was allowed and predicting no change gives 1.03", "least_change_taken_as_resolved": "0.65 eV"}}, "failed": {"barrier for electrons": "an error in a change of 1.63 eV, against a bar of 0.50 and 1.60 for predicting no change"}}, "known_limit": "Against 12 measured cases on GaN and SiC, ten of this method's conduction edges were within about 0.8 eV, as often high as low. MgO's was about 3 eV too low, and that of an oxide of Al and Ti 1.5 eV too high. So a change in the barrier for electrons between insulators was no better than predicting none.", "caveats": ["By our own rule, a cell is partly crystallised if its cations' strongest Bragg peak is over half a perfect crystal's. Glassy ones have 0.15 to 0.4 of it, and some lie between.", "The hybrid's gaps of these glasses can miss those of real films by about 2 eV either way. Silica's is 9.9 eV against a measured 8.9 (Afanas'ev and Stesmans, 2000), and MgO's barriers on GaN are 2.3 eV for holes and 0.1 for electrons, against a measured 1.2 and 2.8 (Supardan and colleagues, 2019)."], "quench_ps": 13.8, "partly_crystallised": false, "strongest_bragg_peak_of_the_cations": 0.313, "barriers_ev": {"electrons": 0.805, "holes": 1.512}, "r2scan_gap_at_one_k_point_ev": 2.233, "largest_force_left_ev_angstrom": 0.056, "structure_from_learned_potential": {"lattice_angstrom": [[9.567, 5.524, 0.0], [-9.567, 5.524, 0.0], [0.0, 0.0, 45.277]], "sites_fractional": [["Ga", 0.0008, 0.5005, 0.62], ["Ga", 0.1695, 0.8351, 0.6191], ["Ga", 0.9959, 0.9999, 0.6184], ["Ga", 0.1677, 0.3342, 0.6199], ["Ga", 0.3333, 0.6686, 0.6208], ["Ga", 0.335, 0.1688, 0.6186], ["Ga", 0.4975, 0.498, 0.6167], ["Ga", 0.6649, 0.835, 0.6186], ["Ga", 0.5009, 0.0037, 0.6213], ["Ga", 0.6679, 0.3351, 0.6205], ["Ga", 0.8356, 0.6697, 0.6234], ["Ga", 0.8338, 0.1665, 0.6204], ["N", 0.1676, 0.6669, 0.6055], ["N", 0.335, 0.002, 0.605], ["N", 0.165, 0.1666, 0.6054], ["N", 0.3327, 0.5023, 0.605], ["N", 0.4981, 0.8338, 0.6056], ["N", 0.5022, 0.3343, 0.6047], ["N", 0.669, 0.6675, 0.6064], ["N", 0.8306, 0.0005, 0.605], ["N", 0.6698, 0.1697, 0.6059], ["N", 0.8342, 0.5049, 0.6067], ["N", 0.9983, 0.8327, 0.6063], ["N", 0.0002, 0.3326, 0.6059], ["Ga", 0.167, 0.6664, 0.5626], ["Ga", 0.334, 0.0001, 0.5624], ["Ga", 0.1666, 0.1669, 0.5624], ["Ga", 0.3327, 0.5007, 0.5622], ["Ga", 0.4991, 0.8332, 0.5627], ["Ga", 0.5007, 0.333, 0.562], ["Ga", 0.6683, 0.6673, 0.5628], ["Ga", 0.8329, 0.0006, 0.5621], ["Ga", 0.6669, 0.1669, 0.563], ["Ga", 0.8333, 0.5011, 0.5633], ["Ga", 0.9993, 0.8323, 0.5629], ["Ga", 0.9998, 0.3331, 0.5628], ["N", 0.0, 0.5, 0.5482], ["N", 0.1667, 0.8333, 0.5482], ["N", 0.0, 0.0, 0.5482], ["N", 0.1667, 0.3333, 0.5482], ["N", 0.3333, 0.6667, 0.5482], ["N", 0.3333, 0.1667, 0.5482], ["N", 0.5, 0.5, 0.5482], ["N", 0.6667, 0.8333, 0.5482], ["N", 0.5, 0.0, 0.5482], ["N", 0.6667, 0.3333, 0.5482], ["N", 0.8333, 0.6667, 0.5482], ["N", 0.8333, 0.1667, 0.5482], ["Ga", 0.0, 0.5, 0.505], ["Ga", 0.1667, 0.8333, 0.505], ["Ga", 0.0, 0.0, 0.505], ["Ga", 0.1667, 0.3333, 0.505], ["Ga", 0.3333, 0.6667, 0.505], ["Ga", 0.3333, 0.1667, 0.505], ["Ga", 0.5, 0.5, 0.505], ["Ga", 0.6667, 0.8333, 0.505], ["Ga", 0.5, 0.0, 0.505], ["Ga", 0.6667, 0.3333, 0.505], ["Ga", 0.8333, 0.6667, 0.505], ["Ga", 0.8333, 0.1667, 0.505], ["N", 0.1667, 0.6667, 0.4908], ["N", 0.3333, 1.0, 0.4908], ["N", 0.1667, 0.1667, 0.4908], ["N", 0.3333, 0.5, 0.4908], ["N", 0.5, 0.8333, 0.4908], ["N", 0.5, 0.3333, 0.4908], ["N", 0.6667, 0.6667, 0.4908], ["N", 0.8333, 1.0, 0.4908], ["N", 0.6667, 0.1667, 0.4908], ["N", 0.8333, 0.5, 0.4908], ["N", 0.0, 0.8333, 0.4908], ["N", 1.0, 0.3333, 0.4908], ["Ga", 0.1667, 0.6667, 0.4476], ["Ga", 0.3333, 1.0, 0.4476], ["Ga", 0.1667, 0.1667, 0.4476], ["Ga", 0.3333, 0.5, 0.4476], ["Ga", 0.5, 0.8333, 0.4476], ["Ga", 0.5, 0.3333, 0.4476], ["Ga", 0.6667, 0.6667, 0.4476], ["Ga", 0.8333, 1.0, 0.4476], ["Ga", 0.6667, 0.1667, 0.4476], ["Ga", 0.8333, 0.5, 0.4476], ["Ga", 0.0, 0.8333, 0.4476], ["Ga", 1.0, 0.3333, 0.4476], ["N", 0.0, 0.5, 0.4335], ["N", 0.1667, 0.8333, 0.4335], ["N", 0.0, 0.0, 0.4335], ["N", 0.1667, 0.3333, 0.4335], ["N", 0.3333, 0.6667, 0.4335], ["N", 0.3333, 0.1667, 0.4335], ["N", 0.5, 0.5, 0.4335], ["N", 0.6667, 0.8333, 0.4335], ["N", 0.5, 0.0, 0.4335], ["N", 0.6667, 0.3333, 0.4335], ["N", 0.8333, 0.6667, 0.4335], ["N", 0.8333, 0.1667, 0.4335], ["Ga", 0.0, 0.5, 0.3902], ["Ga", 0.1667, 0.8333, 0.3902], ["Ga", 0.0, 0.0, 0.3902], ["Ga", 0.1667, 0.3333, 0.3902], ["Ga", 0.3333, 0.6667, 0.3902], ["Ga", 0.3333, 0.1667, 0.3902], ["Ga", 0.5, 0.5, 0.3902], ["Ga", 0.6667, 0.8333, 0.3902], ["Ga", 0.5, 0.0, 0.3902], ["Ga", 0.6667, 0.3333, 0.3902], ["Ga", 0.8333, 0.6667, 0.3902], ["Ga", 0.8333, 0.1667, 0.3902], ["N", 0.1667, 0.6667, 0.3761], ["N", 0.3333, 1.0, 0.3761], ["N", 0.1667, 0.1667, 0.3761], ["N", 0.3333, 0.5, 0.3761], ["N", 0.5, 0.8333, 0.3761], ["N", 0.5, 0.3333, 0.3761], ["N", 0.6667, 0.6667, 0.3761], ["N", 0.8333, 1.0, 0.3761], ["N", 0.6667, 0.1667, 0.3761], ["N", 0.8333, 0.5, 0.3761], ["N", 0.0, 0.8333, 0.3761], ["N", 1.0, 0.3333, 0.3761], ["H", 0.3333, 1.0, 0.3536], ["H", 0.1667, 0.1667, 0.3536], ["H", 0.3333, 0.5, 0.3536], ["H", 0.5, 0.8333, 0.3536], ["H", 0.6667, 0.6667, 0.3536], ["H", 0.6667, 0.1667, 0.3536], ["H", 0.8333, 0.5, 0.3536], ["H", 0.0, 0.8333, 0.3536], ["H", 1.0, 0.3333, 0.3536], ["Ga", 0.9946, 0.4957, 0.0012], ["Ga", 0.1624, 0.8334, 0.9984], ["Ga", 0.0018, 0.0009, 0.9993], ["Ga", 0.1676, 0.3311, 0.9987], ["Ga", 0.3248, 0.6609, 0.9995], ["Ga", 0.3329, 0.1678, 0.9985], ["Ga", 0.4991, 0.5082, 0.9988], ["Ga", 0.6647, 0.8346, 0.0002], ["Ga", 0.4959, 0.0021, 0.9996], ["Ga", 0.6641, 0.3384, 0.9984], ["Ga", 0.8311, 0.6673, 0.0008], ["Ga", 0.8332, 0.1675, 0.0073], ["N", 0.1614, 0.6665, 0.0136], ["N", 0.33, 0.0005, 0.0134], ["N", 0.1678, 0.1664, 0.0137], ["N", 0.3288, 0.4991, 0.0143], ["N", 0.4945, 0.8331, 0.0129], ["N", 0.4966, 0.3358, 0.0132], ["N", 0.666, 0.6706, 0.0148], ["N", 0.8331, 0.0002, 0.0147], ["N", 0.6646, 0.1689, 0.0131], ["N", 0.8302, 0.4993, 0.0148], ["N", 0.9994, 0.8345, 0.0143], ["N", 0.0017, 0.3319, 0.0152], ["Ga", 0.1665, 0.6675, 0.0569], ["Ga", 0.3321, 0.0001, 0.0568], ["Ga", 0.1672, 0.1667, 0.0568], ["Ga", 0.3332, 0.4999, 0.057], ["Ga", 0.4989, 0.8329, 0.0567], ["Ga", 0.4991, 0.3338, 0.0565], ["Ga", 0.6664, 0.6665, 0.0573], ["Ga", 0.8337, 0.9983, 0.0581], ["Ga", 0.6647, 0.1674, 0.0577], ["Ga", 0.8327, 0.5, 0.0574], ["Ga", 0.0004, 0.8334, 0.0571], ["Ga", 0.0025, 0.3348, 0.0583], ["N", 0.0, 0.5, 0.0715], ["N", 0.1667, 0.8333, 0.0715], ["N", 0.0, 0.0, 0.0715], ["N", 0.1667, 0.3333, 0.0715], ["N", 0.3333, 0.6667, 0.0715], ["N", 0.3333, 0.1667, 0.0715], ["N", 0.5, 0.5, 0.0715], ["N", 0.6667, 0.8333, 0.0715], ["N", 0.5, 0.0, 0.0715], ["N", 0.6667, 0.3333, 0.0715], ["N", 0.8333, 0.6667, 0.0715], ["N", 0.8333, 0.1667, 0.0715], ["Ga", 0.0, 0.5, 0.1147], ["Ga", 0.1667, 0.8333, 0.1147], ["Ga", 0.0, 0.0, 0.1147], ["Ga", 0.1667, 0.3333, 0.1147], ["Ga", 0.3333, 0.6667, 0.1147], ["Ga", 0.3333, 0.1667, 0.1147], ["Ga", 0.5, 0.5, 0.1147], ["Ga", 0.6667, 0.8333, 0.1147], ["Ga", 0.5, 0.0, 0.1147], ["Ga", 0.6667, 0.3333, 0.1147], ["Ga", 0.8333, 0.6667, 0.1147], ["Ga", 0.8333, 0.1667, 0.1147], ["N", 0.1667, 0.6667, 0.1289], ["N", 0.3333, 1.0, 0.1289], ["N", 0.1667, 0.1667, 0.1289], ["N", 0.3333, 0.5, 0.1289], ["N", 0.5, 0.8333, 0.1289], ["N", 0.5, 0.3333, 0.1289], ["N", 0.6667, 0.6667, 0.1289], ["N", 0.8333, 1.0, 0.1289], ["N", 0.6667, 0.1667, 0.1289], ["N", 0.8333, 0.5, 0.1289], ["N", 0.0, 0.8333, 0.1289], ["N", 1.0, 0.3333, 0.1289], ["Ga", 0.1667, 0.6667, 0.1721], ["Ga", 0.3333, 1.0, 0.1721], ["Ga", 0.1667, 0.1667, 0.1721], ["Ga", 0.3333, 0.5, 0.1721], ["Ga", 0.5, 0.8333, 0.1721], ["Ga", 0.5, 0.3333, 0.1721], ["Ga", 0.6667, 0.6667, 0.1721], ["Ga", 0.8333, 1.0, 0.1721], ["Ga", 0.6667, 0.1667, 0.1721], ["Ga", 0.8333, 0.5, 0.1721], ["Ga", 0.0, 0.8333, 0.1721], ["Ga", 1.0, 0.3333, 0.1721], ["N", 0.0, 0.5, 0.1862], ["N", 0.1667, 0.8333, 0.1862], ["N", 0.0, 0.0, 0.1862], ["N", 0.1667, 0.3333, 0.1862], ["N", 0.3333, 0.6667, 0.1862], ["N", 0.3333, 0.1667, 0.1862], ["N", 0.5, 0.5, 0.1862], ["N", 0.6667, 0.8333, 0.1862], ["N", 0.5, 0.0, 0.1862], ["N", 0.6667, 0.3333, 0.1862], ["N", 0.8333, 0.6667, 0.1862], ["N", 0.8333, 0.1667, 0.1862], ["Ga", 0.0, 0.5, 0.2294], ["Ga", 0.1667, 0.8333, 0.2294], ["Ga", 0.0, 0.0, 0.2294], ["Ga", 0.1667, 0.3333, 0.2294], ["Ga", 0.3333, 0.6667, 0.2294], ["Ga", 0.3333, 0.1667, 0.2294], ["Ga", 0.5, 0.5, 0.2294], ["Ga", 0.6667, 0.8333, 0.2294], ["Ga", 0.5, 0.0, 0.2294], ["Ga", 0.6667, 0.3333, 0.2294], ["Ga", 0.8333, 0.6667, 0.2294], ["Ga", 0.8333, 0.1667, 0.2294], ["N", 0.1667, 0.6667, 0.2436], ["N", 0.3333, 1.0, 0.2436], ["N", 0.1667, 0.1667, 0.2436], ["N", 0.3333, 0.5, 0.2436], ["N", 0.5, 0.8333, 0.2436], ["N", 0.5, 0.3333, 0.2436], ["N", 0.6667, 0.6667, 0.2436], ["N", 0.8333, 1.0, 0.2436], ["N", 0.6667, 0.1667, 0.2436], ["N", 0.8333, 0.5, 0.2436], ["N", 0.0, 0.8333, 0.2436], ["N", 1.0, 0.3333, 0.2436], ["H", 0.3333, 1.0, 0.2661], ["H", 0.1667, 0.1667, 0.2661], ["H", 0.3333, 0.5, 0.2661], ["H", 0.5, 0.8333, 0.2661], ["H", 0.6667, 0.6667, 0.2661], ["H", 0.6667, 0.1667, 0.2661], ["H", 0.8333, 0.5, 0.2661], ["H", 0.0, 0.8333, 0.2661], ["H", 1.0, 0.3333, 0.2661], ["Ti", 0.3886, 0.0557, 0.9298], ["Y", 0.4993, 0.3117, 0.6906], ["O", 0.6703, 0.86, 0.96], ["Y", 0.1711, 0.0115, 0.6828], ["O", 0.3455, 0.3874, 0.714], ["O", 0.7256, 0.7298, 0.8876], ["O", 0.0356, 0.8269, 0.7119], ["O", 0.9642, 0.7794, 0.9071], ["Y", 0.8328, 0.3375, 0.688], ["Y", 0.3367, 0.152, 0.8631], ["O", 0.3553, 0.5832, 0.7696], ["O", 0.5827, 0.034, 0.7289], ["O", 0.2192, 0.5881, 0.87], ["O", 0.1665, 0.8366, 0.6593], ["O", 0.8439, 0.3639, 0.8937], ["O", 0.4927, 0.5004, 0.6588], ["Ti", 0.6315, 0.7917, 0.8637], ["O", 0.8505, 0.1632, 0.6622], ["O", 0.3391, 0.1805, 0.6587], ["O", 0.3395, 0.3123, 0.8962], ["Ti", 0.6805, 0.2809, 0.8734], ["O", 0.5917, 0.9103, 0.7768], ["O", 0.7921, 0.453, 0.7812], ["Y", 0.4966, 0.3784, 0.9334], ["Y", 0.8457, 0.5108, 0.9344], ["O", 0.0571, 0.3795, 0.7748], ["O", 0.3017, 0.7283, 0.8041], ["O", 0.1262, 0.7941, 0.8564], ["O", 0.6715, 0.1209, 0.862], ["O", 0.1679, 0.8453, 0.9573], ["Y", 0.3538, 0.8122, 0.8642], ["O", 0.3232, 0.8316, 0.7183], ["Y", 0.002, 0.5613, 0.8622], ["O", 0.814, 0.6807, 0.6662], ["Y", 0.5129, 0.5467, 0.7448], ["Ti", 0.3432, 0.1769, 0.7763], ["O", 0.9942, 0.8539, 0.801], ["O", 0.9256, 0.0135, 0.9025], ["O", 0.4919, 0.1211, 0.7761], ["O", 0.8876, 0.2059, 0.7203], ["O", 0.1859, 0.1863, 0.7648], ["Ti", 0.6313, 0.6552, 0.6769], ["O", 0.2972, 0.1641, 0.8137], ["O", 0.1029, 0.117, 0.8535], ["O", 0.5002, 0.5338, 0.9593], ["O", 0.5394, 0.8285, 0.8917], ["Y", 0.9558, 0.8778, 0.8647], ["O", 0.2207, 0.0177, 0.906], ["Ti", 0.495, 0.7451, 0.794], ["O", 0.9804, 0.9981, 0.6595], ["Y", 0.1185, 0.3026, 0.7341], ["O", 0.8362, 0.6701, 0.9607], ["O", 0.3298, 0.6636, 0.6626], ["O", 0.9283, 0.2359, 0.8259], ["O", 0.3436, 0.1673, 0.9559], ["Y", 0.015, 0.9385, 0.752], ["O", 0.829, 0.7175, 0.7485], ["O", 0.7955, 0.9342, 0.8485], ["Y", 0.7999, 0.6511, 0.7951], ["Y", 0.1367, 0.4768, 0.933], ["Y", 0.197, 0.8576, 0.8089], ["O", 0.9988, 0.0021, 0.9594], ["O", 0.9292, 0.5478, 0.7132], ["Y", 0.0758, 0.1766, 0.8079], ["O", 0.0873, 0.3153, 0.8973], ["O", 0.5263, 0.8258, 0.8325], ["O", 0.6671, 0.3108, 0.723], ["O", 0.6637, 0.825, 0.6599], ["O", 0.5601, 0.3424, 0.8542], ["O", 0.1777, 0.4956, 0.7085], ["O", 0.6551, 0.5482, 0.7085], ["O", 0.7535, 0.2053, 0.7782], ["O", 0.9726, 0.4526, 0.9619], ["Ti", 0.8956, 0.0566, 0.6875], ["O", 0.6587, 0.3537, 0.9584], ["Ti", 0.6513, 0.3, 0.7614], ["O", 0.7999, 0.3704, 0.8374], ["O", 0.7559, 0.9397, 0.714], ["Ti", 0.1997, 0.5249, 0.7955], ["Ti", 0.764, 0.0622, 0.7465], ["O", 0.5048, 0.3533, 0.7658], ["Y", 0.1437, 0.6703, 0.6896], ["O", 0.3066, 0.6506, 0.9586], ["Ti", 0.4001, 0.9949, 0.7376], ["Y", 0.5243, 0.8732, 0.6915], ["Y", 0.5952, 0.0524, 0.8142], ["Ti", 0.6498, 0.5382, 0.8666], ["O", 0.997, 0.4972, 0.6601], ["O", 0.5134, 0.5841, 0.8563], ["O", 0.239, 0.9695, 0.7654], ["Y", 0.2746, 0.4289, 0.8662], ["O", 0.8974, 0.0519, 0.7686], ["O", 0.508, 0.1749, 0.9026], ["O", 0.6681, 0.3364, 0.6611], ["O", 0.2286, 0.4091, 0.8192], ["O", 0.8138, 0.6303, 0.8455], ["Y", 0.8261, 0.8339, 0.9343], ["Ti", 0.8626, 0.6619, 0.7112], ["Y", 0.1292, 0.1566, 0.9248], ["O", 0.5136, 0.0035, 0.6604], ["O", 0.0449, 0.5442, 0.8137], ["Y", 0.8956, 0.1523, 0.8726], ["O", 0.3362, 0.875, 0.9106], ["O", 0.5046, 0.6634, 0.7045], ["Y", 0.4814, 0.8223, 0.9381], ["O", 0.3623, 0.1101, 0.7166], ["O", 0.0509, 0.0959, 0.7114], ["O", 0.3918, 0.9971, 0.8367], ["O", 0.6773, 0.4768, 0.9021], ["O", 0.0678, 0.62, 0.9123], ["Ti", 0.1339, 0.8099, 0.9186], ["O", 0.4865, 0.0081, 0.9582], ["Ti", 0.3087, 0.4957, 0.6841], ["O", 0.1616, 0.3202, 0.9584], ["O", 0.1952, 0.3566, 0.6601], ["O", 0.6081, 0.6668, 0.79], ["Ti", 0.8904, 0.3621, 0.8042]]}, "structure_after_r2scan": {"lattice_angstrom": [[9.567, 5.524, 0.0], [-9.567, 5.524, 0.0], [0.0, 0.0, 45.277]], "sites_fractional": [["Ga", 0.0014, 0.5005, 0.6199], ["Ga", 0.17, 0.835, 0.619], ["Ga", 0.9971, 0.0004, 0.6185], ["Ga", 0.1688, 0.3349, 0.6199], ["Ga", 0.3341, 0.6685, 0.6207], ["Ga", 0.3362, 0.1692, 0.6187], ["Ga", 0.4984, 0.4981, 0.6168], ["Ga", 0.665, 0.834, 0.6183], ["Ga", 0.5016, 0.0032, 0.6211], ["Ga", 0.6688, 0.3348, 0.6206], ["Ga", 0.8361, 0.6696, 0.623], ["Ga", 0.8348, 0.1666, 0.6203], ["N", 0.1684, 0.667, 0.6056], ["N", 0.3356, 0.0023, 0.6051], ["N", 0.1662, 0.1672, 0.6055], ["N", 0.3339, 0.5026, 0.6051], ["N", 0.4987, 0.8335, 0.6055], ["N", 0.5033, 0.3346, 0.6049], ["N", 0.6695, 0.6669, 0.6061], ["N", 0.8314, 0.0003, 0.6052], ["N", 0.6706, 0.1696, 0.606], ["N", 0.8348, 0.5046, 0.6067], ["N", 0.999, 0.8332, 0.6063], ["N", 0.0012, 0.3327, 0.6059], ["Ga", 0.1672, 0.6666, 0.5626], ["Ga", 0.3341, 0.0002, 0.5625], ["Ga", 0.1668, 0.1671, 0.5625], ["Ga", 0.3328, 0.5008, 0.5622], ["Ga", 0.4991, 0.8334, 0.5627], ["Ga", 0.5009, 0.333, 0.562], ["Ga", 0.6682, 0.667, 0.5626], ["Ga", 0.833, 0.0006, 0.5621], ["Ga", 0.6671, 0.1669, 0.563], ["Ga", 0.8334, 0.5011, 0.5633], ["Ga", 0.9993, 0.8325, 0.5629], ["Ga", 0.0, 0.3332, 0.5628], ["N", 0.0, 0.5, 0.5482], ["N", 0.1667, 0.8333, 0.5482], ["N", 0.0, 0.0, 0.5482], ["N", 0.1667, 0.3333, 0.5482], ["N", 0.3333, 0.6667, 0.5482], ["N", 0.3333, 0.1667, 0.5482], ["N", 0.5, 0.5, 0.5482], ["N", 0.6667, 0.8333, 0.5482], ["N", 0.5, 0.0, 0.5482], ["N", 0.6667, 0.3333, 0.5482], ["N", 0.8333, 0.6667, 0.5482], ["N", 0.8333, 0.1667, 0.5482], ["Ga", 0.0, 0.5, 0.505], ["Ga", 0.1667, 0.8333, 0.505], ["Ga", 0.0, 0.0, 0.505], ["Ga", 0.1667, 0.3333, 0.505], ["Ga", 0.3333, 0.6667, 0.505], ["Ga", 0.3333, 0.1667, 0.505], ["Ga", 0.5, 0.5, 0.505], ["Ga", 0.6667, 0.8333, 0.505], ["Ga", 0.5, 0.0, 0.505], ["Ga", 0.6667, 0.3333, 0.505], ["Ga", 0.8333, 0.6667, 0.505], ["Ga", 0.8333, 0.1667, 0.505], ["N", 0.1667, 0.6667, 0.4908], ["N", 0.3333, 1.0, 0.4908], ["N", 0.1667, 0.1667, 0.4908], ["N", 0.3333, 0.5, 0.4908], ["N", 0.5, 0.8333, 0.4908], ["N", 0.5, 0.3333, 0.4908], ["N", 0.6667, 0.6667, 0.4908], ["N", 0.8333, 1.0, 0.4908], ["N", 0.6667, 0.1667, 0.4908], ["N", 0.8333, 0.5, 0.4908], ["N", 0.0, 0.8333, 0.4908], ["N", 1.0, 0.3333, 0.4908], ["Ga", 0.1667, 0.6667, 0.4476], ["Ga", 0.3333, 1.0, 0.4476], ["Ga", 0.1667, 0.1667, 0.4476], ["Ga", 0.3333, 0.5, 0.4476], ["Ga", 0.5, 0.8333, 0.4476], ["Ga", 0.5, 0.3333, 0.4476], ["Ga", 0.6667, 0.6667, 0.4476], ["Ga", 0.8333, 1.0, 0.4476], ["Ga", 0.6667, 0.1667, 0.4476], ["Ga", 0.8333, 0.5, 0.4476], ["Ga", 0.0, 0.8333, 0.4476], ["Ga", 1.0, 0.3333, 0.4476], ["N", 0.0, 0.5, 0.4335], ["N", 0.1667, 0.8333, 0.4335], ["N", 0.0, 0.0, 0.4335], ["N", 0.1667, 0.3333, 0.4335], ["N", 0.3333, 0.6667, 0.4335], ["N", 0.3333, 0.1667, 0.4335], ["N", 0.5, 0.5, 0.4335], ["N", 0.6667, 0.8333, 0.4335], ["N", 0.5, 0.0, 0.4335], ["N", 0.6667, 0.3333, 0.4335], ["N", 0.8333, 0.6667, 0.4335], ["N", 0.8333, 0.1667, 0.4335], ["Ga", 0.0, 0.5, 0.3902], ["Ga", 0.1667, 0.8333, 0.3902], ["Ga", 0.0, 0.0, 0.3902], ["Ga", 0.1667, 0.3333, 0.3902], ["Ga", 0.3333, 0.6667, 0.3902], ["Ga", 0.3333, 0.1667, 0.3902], ["Ga", 0.5, 0.5, 0.3902], ["Ga", 0.6667, 0.8333, 0.3902], ["Ga", 0.5, 0.0, 0.3902], ["Ga", 0.6667, 0.3333, 0.3902], ["Ga", 0.8333, 0.6667, 0.3902], ["Ga", 0.8333, 0.1667, 0.3902], ["N", 0.1667, 0.6667, 0.3761], ["N", 0.3333, 1.0, 0.3761], ["N", 0.1667, 0.1667, 0.3761], ["N", 0.3333, 0.5, 0.3761], ["N", 0.5, 0.8333, 0.3761], ["N", 0.5, 0.3333, 0.3761], ["N", 0.6667, 0.6667, 0.3761], ["N", 0.8333, 1.0, 0.3761], ["N", 0.6667, 0.1667, 0.3761], ["N", 0.8333, 0.5, 0.3761], ["N", 0.0, 0.8333, 0.3761], ["N", 1.0, 0.3333, 0.3761], ["H", 0.3333, 1.0, 0.3536], ["H", 0.1667, 0.1667, 0.3536], ["H", 0.3333, 0.5, 0.3536], ["H", 0.5, 0.8333, 0.3536], ["H", 0.6667, 0.6667, 0.3536], ["H", 0.6667, 0.1667, 0.3536], ["H", 0.8333, 0.5, 0.3536], ["H", 0.0, 0.8333, 0.3536], ["H", 1.0, 0.3333, 0.3536], ["Ga", 0.9965, 0.4944, 0.0011], ["Ga", 0.164, 0.8323, 0.9987], ["Ga", 0.0029, 0.9995, 0.9994], ["Ga", 0.1687, 0.3293, 0.9988], ["Ga", 0.3255, 0.6588, 0.9995], ["Ga", 0.3344, 0.1662, 0.9985], ["Ga", 0.5, 0.5062, 0.9984], ["Ga", 0.6665, 0.8335, 0.0002], ["Ga", 0.4972, 0.0001, 0.9997], ["Ga", 0.6663, 0.3371, 0.9984], ["Ga", 0.8325, 0.6657, 0.0009], ["Ga", 0.8345, 0.1669, 0.0071], ["N", 0.1629, 0.6654, 0.0136], ["N", 0.3317, 0.9995, 0.0135], ["N", 0.1693, 0.1648, 0.0138], ["N", 0.3305, 0.4975, 0.0143], ["N", 0.4957, 0.8312, 0.0129], ["N", 0.4984, 0.3346, 0.0131], ["N", 0.6669, 0.6689, 0.0146], ["N", 0.8345, 0.9997, 0.0146], ["N", 0.6656, 0.1673, 0.0133], ["N", 0.8321, 0.498, 0.0148], ["N", 0.0008, 0.8331, 0.0144], ["N", 0.0032, 0.3309, 0.0152], ["Ga", 0.1666, 0.6673, 0.0569], ["Ga", 0.3323, 0.0001, 0.0568], ["Ga", 0.1676, 0.1667, 0.0568], ["Ga", 0.3334, 0.4996, 0.0569], ["Ga", 0.499, 0.8325, 0.0567], ["Ga", 0.4993, 0.3338, 0.0563], ["Ga", 0.6663, 0.6662, 0.0572], ["Ga", 0.8338, 0.9982, 0.058], ["Ga", 0.6649, 0.1672, 0.0576], ["Ga", 0.8329, 0.4999, 0.0574], ["Ga", 0.0004, 0.8332, 0.0571], ["Ga", 0.0026, 0.3347, 0.0583], ["N", 0.0, 0.5, 0.0715], ["N", 0.1667, 0.8333, 0.0715], ["N", 0.0, 0.0, 0.0715], ["N", 0.1667, 0.3333, 0.0715], ["N", 0.3333, 0.6667, 0.0715], ["N", 0.3333, 0.1667, 0.0715], ["N", 0.5, 0.5, 0.0715], ["N", 0.6667, 0.8333, 0.0715], ["N", 0.5, 0.0, 0.0715], ["N", 0.6667, 0.3333, 0.0715], ["N", 0.8333, 0.6667, 0.0715], ["N", 0.8333, 0.1667, 0.0715], ["Ga", 0.0, 0.5, 0.1147], ["Ga", 0.1667, 0.8333, 0.1147], ["Ga", 0.0, 0.0, 0.1147], ["Ga", 0.1667, 0.3333, 0.1147], ["Ga", 0.3333, 0.6667, 0.1147], ["Ga", 0.3333, 0.1667, 0.1147], ["Ga", 0.5, 0.5, 0.1147], ["Ga", 0.6667, 0.8333, 0.1147], ["Ga", 0.5, 0.0, 0.1147], ["Ga", 0.6667, 0.3333, 0.1147], ["Ga", 0.8333, 0.6667, 0.1147], ["Ga", 0.8333, 0.1667, 0.1147], ["N", 0.1667, 0.6667, 0.1289], ["N", 0.3333, 1.0, 0.1289], ["N", 0.1667, 0.1667, 0.1289], ["N", 0.3333, 0.5, 0.1289], ["N", 0.5, 0.8333, 0.1289], ["N", 0.5, 0.3333, 0.1289], ["N", 0.6667, 0.6667, 0.1289], ["N", 0.8333, 1.0, 0.1289], ["N", 0.6667, 0.1667, 0.1289], ["N", 0.8333, 0.5, 0.1289], ["N", 0.0, 0.8333, 0.1289], ["N", 1.0, 0.3333, 0.1289], ["Ga", 0.1667, 0.6667, 0.1721], ["Ga", 0.3333, 1.0, 0.1721], ["Ga", 0.1667, 0.1667, 0.1721], ["Ga", 0.3333, 0.5, 0.1721], ["Ga", 0.5, 0.8333, 0.1721], ["Ga", 0.5, 0.3333, 0.1721], ["Ga", 0.6667, 0.6667, 0.1721], ["Ga", 0.8333, 1.0, 0.1721], ["Ga", 0.6667, 0.1667, 0.1721], ["Ga", 0.8333, 0.5, 0.1721], ["Ga", 0.0, 0.8333, 0.1721], ["Ga", 1.0, 0.3333, 0.1721], ["N", 0.0, 0.5, 0.1862], ["N", 0.1667, 0.8333, 0.1862], ["N", 0.0, 0.0, 0.1862], ["N", 0.1667, 0.3333, 0.1862], ["N", 0.3333, 0.6667, 0.1862], ["N", 0.3333, 0.1667, 0.1862], ["N", 0.5, 0.5, 0.1862], ["N", 0.6667, 0.8333, 0.1862], ["N", 0.5, 0.0, 0.1862], ["N", 0.6667, 0.3333, 0.1862], ["N", 0.8333, 0.6667, 0.1862], ["N", 0.8333, 0.1667, 0.1862], ["Ga", 0.0, 0.5, 0.2294], ["Ga", 0.1667, 0.8333, 0.2294], ["Ga", 0.0, 0.0, 0.2294], ["Ga", 0.1667, 0.3333, 0.2294], ["Ga", 0.3333, 0.6667, 0.2294], ["Ga", 0.3333, 0.1667, 0.2294], ["Ga", 0.5, 0.5, 0.2294], ["Ga", 0.6667, 0.8333, 0.2294], ["Ga", 0.5, 0.0, 0.2294], ["Ga", 0.6667, 0.3333, 0.2294], ["Ga", 0.8333, 0.6667, 0.2294], ["Ga", 0.8333, 0.1667, 0.2294], ["N", 0.1667, 0.6667, 0.2436], ["N", 0.3333, 1.0, 0.2436], ["N", 0.1667, 0.1667, 0.2436], ["N", 0.3333, 0.5, 0.2436], ["N", 0.5, 0.8333, 0.2436], ["N", 0.5, 0.3333, 0.2436], ["N", 0.6667, 0.6667, 0.2436], ["N", 0.8333, 1.0, 0.2436], ["N", 0.6667, 0.1667, 0.2436], ["N", 0.8333, 0.5, 0.2436], ["N", 0.0, 0.8333, 0.2436], ["N", 1.0, 0.3333, 0.2436], ["H", 0.3333, 1.0, 0.2661], ["H", 0.1667, 0.1667, 0.2661], ["H", 0.3333, 0.5, 0.2661], ["H", 0.5, 0.8333, 0.2661], ["H", 0.6667, 0.6667, 0.2661], ["H", 0.6667, 0.1667, 0.2661], ["H", 0.8333, 0.5, 0.2661], ["H", 0.0, 0.8333, 0.2661], ["H", 1.0, 0.3333, 0.2661], ["Ti", 0.3895, 0.0488, 0.9303], ["Y", 0.5027, 0.3121, 0.6907], ["O", 0.6729, 0.8555, 0.9599], ["Y", 0.1754, 0.012, 0.6828], ["O", 0.3488, 0.3875, 0.7142], ["O", 0.7269, 0.7186, 0.8883], ["O", 0.0366, 0.8272, 0.7116], ["O", 0.9665, 0.7705, 0.9075], ["Y", 0.8365, 0.339, 0.6882], ["Y", 0.344, 0.1457, 0.8639], ["O", 0.3557, 0.577, 0.7708], ["O", 0.588, 0.0316, 0.7288], ["O", 0.2231, 0.5796, 0.871], ["O", 0.1674, 0.8358, 0.6592], ["O", 0.8549, 0.3611, 0.8942], ["O", 0.4957, 0.4997, 0.6589], ["Ti", 0.6346, 0.7807, 0.8643], ["O", 0.8527, 0.1648, 0.6621], ["O", 0.3423, 0.1814, 0.6588], ["O", 0.344, 0.306, 0.8965], ["Ti", 0.6902, 0.2776, 0.8741], ["O", 0.5917, 0.9076, 0.7776], ["O", 0.7951, 0.4495, 0.7829], ["Y", 0.503, 0.3709, 0.933], ["Y", 0.8519, 0.5098, 0.9342], ["O", 0.0577, 0.3773, 0.7753], ["O", 0.3027, 0.7223, 0.8061], ["O", 0.1331, 0.7914, 0.8561], ["O", 0.6782, 0.1131, 0.8648], ["O", 0.1738, 0.8443, 0.9575], ["Y", 0.3586, 0.8045, 0.864], ["O", 0.3275, 0.8316, 0.7177], ["Y", 0.0063, 0.5572, 0.8628], ["O", 0.8142, 0.6783, 0.6659], ["Y", 0.5157, 0.5459, 0.7452], ["Ti", 0.3465, 0.1718, 0.7766], ["O", 0.0018, 0.858, 0.8014], ["O", 0.9306, 0.0063, 0.9026], ["O", 0.4961, 0.1186, 0.7762], ["O", 0.8944, 0.2076, 0.7203], ["O", 0.189, 0.1832, 0.7658], ["Ti", 0.6336, 0.6539, 0.6771], ["O", 0.2937, 0.1393, 0.8139], ["O", 0.1063, 0.1128, 0.8541], ["O", 0.5019, 0.5254, 0.9588], ["O", 0.5391, 0.815, 0.8921], ["Y", 0.9614, 0.8721, 0.8653], ["O", 0.2224, 0.0115, 0.9061], ["Ti", 0.4966, 0.7425, 0.7948], ["O", 0.985, 0.0013, 0.6596], ["Y", 0.1256, 0.3036, 0.7348], ["O", 0.838, 0.6659, 0.9609], ["O", 0.3318, 0.6631, 0.6626], ["O", 0.9147, 0.2137, 0.8246], ["O", 0.3458, 0.1638, 0.956], ["Y", 0.0194, 0.9379, 0.7518], ["O", 0.8349, 0.7153, 0.7491], ["O", 0.7993, 0.9234, 0.8491], ["Y", 0.8058, 0.6532, 0.7956], ["Y", 0.1394, 0.4715, 0.9326], ["Y", 0.2117, 0.8707, 0.8095], ["O", 0.0002, 0.9978, 0.9596], ["O", 0.9332, 0.549, 0.713], ["Y", 0.072, 0.161, 0.8084], ["O", 0.0913, 0.307, 0.8975], ["O", 0.5342, 0.8231, 0.833], ["O", 0.6711, 0.311, 0.7237], ["O", 0.6598, 0.8183, 0.6593], ["O", 0.5621, 0.3348, 0.8542], ["O", 0.1807, 0.4954, 0.7088], ["O", 0.658, 0.548, 0.7089], ["O", 0.7569, 0.2024, 0.7771], ["O", 0.9777, 0.4519, 0.9619], ["Ti", 0.9043, 0.0635, 0.6878], ["O", 0.6655, 0.3505, 0.9585], ["Ti", 0.6531, 0.2989, 0.7621], ["O", 0.7999, 0.3576, 0.8383], ["O", 0.7627, 0.9431, 0.713], ["Ti", 0.2017, 0.5181, 0.7968], ["Ti", 0.769, 0.0646, 0.7461], ["O", 0.506, 0.3504, 0.7663], ["Y", 0.1467, 0.67, 0.6894], ["O", 0.3087, 0.6455, 0.9586], ["Ti", 0.4054, 0.9944, 0.7372], ["Y", 0.5276, 0.8719, 0.6911], ["Y", 0.6124, 0.0522, 0.8159], ["Ti", 0.6531, 0.5283, 0.8661], ["O", 0.9989, 0.4976, 0.6599], ["O", 0.5175, 0.5757, 0.8557], ["O", 0.243, 0.9672, 0.7645], ["Y", 0.2763, 0.4188, 0.8664], ["O", 0.8992, 0.0478, 0.7681], ["O", 0.5094, 0.1695, 0.9037], ["O", 0.6711, 0.3362, 0.6612], ["O", 0.2241, 0.3948, 0.8199], ["O", 0.819, 0.6236, 0.8455], ["Y", 0.8287, 0.829, 0.9343], ["Ti", 0.8655, 0.6619, 0.7113], ["Y", 0.134, 0.1525, 0.9252], ["O", 0.513, 0.0005, 0.6603], ["O", 0.0461, 0.53, 0.8156], ["Y", 0.9006, 0.1453, 0.873], ["O", 0.3402, 0.87, 0.9105], ["O", 0.5067, 0.6622, 0.705], ["Y", 0.4835, 0.8162, 0.9382], ["O", 0.3677, 0.11, 0.7163], ["O", 0.0589, 0.0984, 0.7118], ["O", 0.4064, 0.9956, 0.8378], ["O", 0.6833, 0.4647, 0.9013], ["O", 0.0737, 0.617, 0.9124], ["Ti", 0.1384, 0.8054, 0.919], ["O", 0.4885, 0.0019, 0.9584], ["Ti", 0.3113, 0.4956, 0.6844], ["O", 0.1619, 0.3157, 0.9586], ["O", 0.1973, 0.3578, 0.6601], ["O", 0.612, 0.666, 0.7898], ["Ti", 0.8934, 0.3549, 0.804]]}, "definitions": "The barrier for holes is the channel's valence edge less the insulator's, and that for electrons is the insulator's conduction edge less the channel's. By our own rule, the glass's valence edge passes over one filled level for every 20 anions, which in oxides usually puts it 0.2 to 0.7 eV under the highest, and with nitrogen can put it further. Its conduction edge passes over up to as many empty levels that are spread over fewer than ten atoms.", "run_times": ["r²SCAN and HSE06 on the channel's crystal (4 atoms): 11 s on 16 vCPUs (Intel Xeon).", "melt, quench and vibrations of the glass with PET-MAD, 6 runs (100 atoms): 2,021 to 2,573 s each on 4 vCPUs (AMD EPYC).", "r²SCAN relaxation of the glass in the DFT code, 6 runs (100 atoms): 117 to 569 s each on 16 vCPUs (AMD EPYC, Intel Xeon).", "levels of the glass in the DFT code, once with HSE06 and twice with dielectric-dependent PBE0, 6 runs (100 atoms): 233 to 410 s each on 16 vCPUs (AMD EPYC, Intel Xeon).", "melt and quench of the insulator on the channel with PET-MAD, 10 runs (285 atoms): 504 to 1,901 s each on 16 vCPUs (AMD EPYC, Intel Xeon).", "r²SCAN relaxation of the stack in the DFT code, 10 runs (375 atoms): 374 to 1,716 s each on 16 vCPUs (Intel Xeon)."]}